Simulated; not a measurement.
{"material": "amorphous Ti₀.₆Sc₀.₄O₁.₈ on 4H-SiC", "family": "amorphous insulators on GaN and silicon carbide", "design": {"channel": "4H-SiC", "host": "Ti", "guest": "Sc", "share": 0.4, "nitrogen": 0}, "what": "one periodic stack of amorphous Ti₀.₆Sc₀.₄O₁.₈ and 4H-SiC(0001), with two interfaces", "formula": "Sc14Ti21C120H24O75Si120", "method": "Quenched from the melt with the learned potential PET-MAD, and partly relaxed in r²SCAN with the channel's inner planes held. The barriers use this stack's line-up, HSE06 edges for the channel, and dielectric-dependent PBE0 edges for the vibrating glass. The channel is two mirrored halves, whose backs are capped with hydrogen and face each other across a gap.", "check_against_measurements": {"summary": "Barriers for holes were compared with 18 photoemission values from three groups, mostly of simple oxides on GaN. A change of insulator within one group's values was 0.63 eV off, against 1.03 eV for predicting no change, but among the metal oxides alone it was hardly better than predicting no change. Barriers for electrons failed the same check (1.6 eV off, no better than no change), and oxynitrides, the interface's own dipole and the other properties are unchecked.", "properties": {"barrier for holes": {"bar": "missed, with an error in a change of 0.63 eV, where 0.5 was allowed and predicting no change gives 1.03", "least_change_taken_as_resolved": "0.65 eV"}}, "failed": {"barrier for electrons": "an error in a change of 1.63 eV, against a bar of 0.50 and 1.60 for predicting no change"}}, "known_limit": "Against 12 measured cases on GaN and SiC, ten of this method's conduction edges were within about 0.8 eV, as often high as low. MgO's was about 3 eV too low, and that of an oxide of Al and Ti 1.5 eV too high. So a change in the barrier for electrons between insulators was no better than predicting none.", "caveats": ["By our own rule, a cell is partly crystallised if its cations' strongest Bragg peak is over half a perfect crystal's. Glassy ones have 0.15 to 0.4 of it, and some lie between.", "The hybrid's gaps of these glasses can miss those of real films by about 2 eV either way. Silica's is 9.9 eV against a measured 8.9 (Afanas'ev and Stesmans, 2000), and MgO's barriers on GaN are 2.3 eV for holes and 0.1 for electrons, against a measured 1.2 and 2.8 (Supardan and colleagues, 2019)."], "quench_ps": 14.1, "partly_crystallised": false, "strongest_bragg_peak_of_the_cations": 0.238, "barriers_ev": {"electrons": -0.13, "holes": 1.941}, "r2scan_gap_at_one_k_point_ev": 1.908, "largest_force_left_ev_angstrom": 0.11, "structure_from_learned_potential": {"lattice_angstrom": [[9.228, 5.328, 0.0], [-9.228, 5.328, 0.0], [0.0, 0.0, 43.686]], "sites_fractional": [["Si", 0.0005, 0.5071, 0.6267], ["Si", 0.1675, 0.8359, 0.6273], ["Si", 0.9997, 0.0017, 0.6277], ["Si", 0.1653, 0.3328, 0.627], ["Si", 0.3341, 0.6646, 0.6281], ["Si", 0.3313, 0.1648, 0.6269], ["Si", 0.5006, 0.4989, 0.6278], ["Si", 0.6632, 0.8316, 0.6287], ["Si", 0.4978, 0.9972, 0.6284], ["Si", 0.6651, 0.335, 0.6267], ["Si", 0.8332, 0.67, 0.6272], ["Si", 0.8356, 0.1677, 0.6276], ["C", 0.1701, 0.6701, 0.6131], ["C", 0.3336, 1.0, 0.6128], ["C", 0.1651, 0.1668, 0.6126], ["C", 0.3333, 0.4985, 0.6133], ["C", 0.4992, 0.8317, 0.6132], ["C", 0.4975, 0.3325, 0.6126], ["C", 0.6657, 0.667, 0.6135], ["C", 0.8312, 0.9981, 0.6136], ["C", 0.6666, 0.1664, 0.6142], ["C", 0.8321, 0.5026, 0.6125], ["C", 0.0004, 0.8354, 0.613], ["C", 0.0003, 0.3373, 0.6133], ["Si", 0.1678, 0.6676, 0.5699], ["Si", 0.3334, 0.9997, 0.5698], ["Si", 0.1663, 0.1666, 0.5696], ["Si", 0.3334, 0.4997, 0.57], ["Si", 0.4998, 0.8329, 0.5701], ["Si", 0.4993, 0.3332, 0.5697], ["Si", 0.6664, 0.6668, 0.57], ["Si", 0.8326, 0.9992, 0.5701], ["Si", 0.6665, 0.1663, 0.5703], ["Si", 0.833, 0.5006, 0.5696], ["Si", 0.0001, 0.8338, 0.5698], ["Si", 0.0, 0.3341, 0.5699], ["C", 0.1667, 0.5, 0.5554], ["C", 0.3333, 0.8333, 0.5554], ["C", 0.1667, 1.0, 0.5554], ["C", 0.3333, 0.3333, 0.5554], ["C", 0.5, 0.6667, 0.5554], ["C", 0.5, 0.1667, 0.5554], ["C", 0.6667, 0.5, 0.5554], ["C", 0.8333, 0.8333, 0.5554], ["C", 0.6667, 1.0, 0.5554], ["C", 0.8333, 0.3333, 0.5554], ["C", 0.0, 0.6667, 0.5554], ["C", 0.0, 0.1667, 0.5554], ["Si", 0.1667, 0.5, 0.512], ["Si", 0.3333, 0.8333, 0.512], ["Si", 0.1667, 1.0, 0.512], ["Si", 0.3333, 0.3333, 0.512], ["Si", 0.5, 0.6667, 0.512], ["Si", 0.5, 0.1667, 0.512], ["Si", 0.6667, 0.5, 0.512], ["Si", 0.8333, 0.8333, 0.512], ["Si", 0.6667, 1.0, 0.512], ["Si", 0.8333, 0.3333, 0.512], ["Si", 0.0, 0.6667, 0.512], ["Si", 0.0, 0.1667, 0.512], ["C", 0.1667, 0.6667, 0.4976], ["C", 0.3333, 0.0, 0.4976], ["C", 0.1667, 0.1667, 0.4976], ["C", 0.3333, 0.5, 0.4976], ["C", 0.5, 0.8333, 0.4976], ["C", 0.5, 0.3333, 0.4976], ["C", 0.6667, 0.6667, 0.4976], ["C", 0.8333, 0.0, 0.4976], ["C", 0.6667, 0.1667, 0.4976], ["C", 0.8333, 0.5, 0.4976], ["C", 0.0, 0.8333, 0.4976], ["C", 0.0, 0.3333, 0.4976], ["Si", 0.1667, 0.6667, 0.4544], ["Si", 0.3333, 0.0, 0.4544], ["Si", 0.1667, 0.1667, 0.4544], ["Si", 0.3333, 0.5, 0.4544], ["Si", 0.5, 0.8333, 0.4544], ["Si", 0.5, 0.3333, 0.4544], ["Si", 0.6667, 0.6667, 0.4544], ["Si", 0.8333, 0.0, 0.4544], ["Si", 0.6667, 0.1667, 0.4544], ["Si", 0.8333, 0.5, 0.4544], ["Si", 0.0, 0.8333, 0.4544], ["Si", 0.0, 0.3333, 0.4544], ["C", 1.0, 0.5, 0.4401], ["C", 0.1667, 0.8333, 0.4401], ["C", 0.0, 0.0, 0.4401], ["C", 0.1667, 0.3333, 0.4401], ["C", 0.3333, 0.6667, 0.4401], ["C", 0.3333, 0.1667, 0.4401], ["C", 0.5, 0.5, 0.4401], ["C", 0.6667, 0.8333, 0.4401], ["C", 0.5, 1.0, 0.4401], ["C", 0.6667, 0.3333, 0.4401], ["C", 0.8333, 0.6667, 0.4401], ["C", 0.8333, 0.1667, 0.4401], ["Si", 1.0, 0.5, 0.3968], ["Si", 0.1667, 0.8333, 0.3968], ["Si", 0.0, 0.0, 0.3968], ["Si", 0.1667, 0.3333, 0.3968], ["Si", 0.3333, 0.6667, 0.3968], ["Si", 0.3333, 0.1667, 0.3968], ["Si", 0.5, 0.5, 0.3968], ["Si", 0.6667, 0.8333, 0.3968], ["Si", 0.5, 1.0, 0.3968], ["Si", 0.6667, 0.3333, 0.3968], ["Si", 0.8333, 0.6667, 0.3968], ["Si", 0.8333, 0.1667, 0.3968], ["C", 0.1667, 0.6667, 0.3823], ["C", 0.3333, 0.0, 0.3823], ["C", 0.1667, 0.1667, 0.3823], ["C", 0.3333, 0.5, 0.3823], ["C", 0.5, 0.8333, 0.3823], ["C", 0.5, 0.3333, 0.3823], ["C", 0.6667, 0.6667, 0.3823], ["C", 0.8333, 0.0, 0.3823], ["C", 0.6667, 0.1667, 0.3823], ["C", 0.8333, 0.5, 0.3823], ["C", 0.0, 0.8333, 0.3823], ["C", 0.0, 0.3333, 0.3823], ["H", 0.1667, 0.6667, 0.3578], ["H", 0.3333, 0.0, 0.3578], ["H", 0.1667, 0.1667, 0.3578], ["H", 0.3333, 0.5, 0.3578], ["H", 0.5, 0.8333, 0.3578], ["H", 0.5, 0.3333, 0.3578], ["H", 0.6667, 0.6667, 0.3578], ["H", 0.8333, 0.0, 0.3578], ["H", 0.6667, 0.1667, 0.3578], ["H", 0.8333, 0.5, 0.3578], ["H", 0.0, 0.8333, 0.3578], ["H", 0.0, 0.3333, 0.3578], ["Si", 0.9973, 0.5012, 0.9987], ["Si", 0.1672, 0.8372, 0.9998], ["Si", 0.9994, 0.0038, 0.0004], ["Si", 0.1663, 0.3391, 0.9999], ["Si", 0.339, 0.6699, 0.9984], ["Si", 0.335, 0.1694, 0.0021], ["Si", 0.4982, 0.5013, 0.9999], ["Si", 0.666, 0.8375, 0.9976], ["Si", 0.4992, 0.0001, 0.9988], ["Si", 0.6696, 0.3382, 0.0008], ["Si", 0.8359, 0.67, 0.0], ["Si", 0.8349, 0.1701, 0.9982], ["C", 0.1678, 0.6686, 0.0119], ["C", 0.3336, 0.0017, 0.0146], ["C", 0.1674, 0.1711, 0.0142], ["C", 0.3336, 0.5027, 0.0146], ["C", 0.5007, 0.8355, 0.0143], ["C", 0.5016, 0.336, 0.0145], ["C", 0.667, 0.6693, 0.0127], ["C", 0.833, 0.0024, 0.0134], ["C", 0.6667, 0.1688, 0.0131], ["C", 0.8347, 0.5032, 0.0149], ["C", 0.0009, 0.8368, 0.0144], ["C", 0.9998, 0.3369, 0.0141], ["Si", 0.167, 0.6669, 0.0567], ["Si", 0.3334, 0.9998, 0.0578], ["Si", 0.1665, 0.1675, 0.0577], ["Si", 0.3334, 0.5008, 0.0576], ["Si", 0.5002, 0.8336, 0.0572], ["Si", 0.5005, 0.3339, 0.0579], ["Si", 0.6666, 0.6675, 0.0569], ["Si", 0.8328, 0.0003, 0.057], ["Si", 0.6668, 0.1668, 0.057], ["Si", 0.8338, 0.5003, 0.0578], ["Si", 0.0, 0.8339, 0.0577], ["Si", 0.9998, 0.334, 0.0573], ["C", 0.1667, 0.5, 0.0719], ["C", 0.3333, 0.8333, 0.0719], ["C", 0.1667, 1.0, 0.0719], ["C", 0.3333, 0.3333, 0.0719], ["C", 0.5, 0.6667, 0.0719], ["C", 0.5, 0.1667, 0.0719], ["C", 0.6667, 0.5, 0.0719], ["C", 0.8333, 0.8333, 0.0719], ["C", 0.6667, 1.0, 0.0719], ["C", 0.8333, 0.3333, 0.0719], ["C", 0.0, 0.6667, 0.0719], ["C", 0.0, 0.1667, 0.0719], ["Si", 0.1667, 0.5, 0.1153], ["Si", 0.3333, 0.8333, 0.1153], ["Si", 0.1667, 1.0, 0.1153], ["Si", 0.3333, 0.3333, 0.1153], ["Si", 0.5, 0.6667, 0.1153], ["Si", 0.5, 0.1667, 0.1153], ["Si", 0.6667, 0.5, 0.1153], ["Si", 0.8333, 0.8333, 0.1153], ["Si", 0.6667, 1.0, 0.1153], ["Si", 0.8333, 0.3333, 0.1153], ["Si", 0.0, 0.6667, 0.1153], ["Si", 0.0, 0.1667, 0.1153], ["C", 0.1667, 0.6667, 0.1297], ["C", 0.3333, 0.0, 0.1297], ["C", 0.1667, 0.1667, 0.1297], ["C", 0.3333, 0.5, 0.1297], ["C", 0.5, 0.8333, 0.1297], ["C", 0.5, 0.3333, 0.1297], ["C", 0.6667, 0.6667, 0.1297], ["C", 0.8333, 0.0, 0.1297], ["C", 0.6667, 0.1667, 0.1297], ["C", 0.8333, 0.5, 0.1297], ["C", 0.0, 0.8333, 0.1297], ["C", 0.0, 0.3333, 0.1297], ["Si", 0.1667, 0.6667, 0.1729], ["Si", 0.3333, 0.0, 0.1729], ["Si", 0.1667, 0.1667, 0.1729], ["Si", 0.3333, 0.5, 0.1729], ["Si", 0.5, 0.8333, 0.1729], ["Si", 0.5, 0.3333, 0.1729], ["Si", 0.6667, 0.6667, 0.1729], ["Si", 0.8333, 0.0, 0.1729], ["Si", 0.6667, 0.1667, 0.1729], ["Si", 0.8333, 0.5, 0.1729], ["Si", 0.0, 0.8333, 0.1729], ["Si", 0.0, 0.3333, 0.1729], ["C", 1.0, 0.5, 0.1872], ["C", 0.1667, 0.8333, 0.1872], ["C", 0.0, 0.0, 0.1872], ["C", 0.1667, 0.3333, 0.1872], ["C", 0.3333, 0.6667, 0.1872], ["C", 0.3333, 0.1667, 0.1872], ["C", 0.5, 0.5, 0.1872], ["C", 0.6667, 0.8333, 0.1872], ["C", 0.5, 1.0, 0.1872], ["C", 0.6667, 0.3333, 0.1872], ["C", 0.8333, 0.6667, 0.1872], ["C", 0.8333, 0.1667, 0.1872], ["Si", 1.0, 0.5, 0.2305], ["Si", 0.1667, 0.8333, 0.2305], ["Si", 0.0, 0.0, 0.2305], ["Si", 0.1667, 0.3333, 0.2305], ["Si", 0.3333, 0.6667, 0.2305], ["Si", 0.3333, 0.1667, 0.2305], ["Si", 0.5, 0.5, 0.2305], ["Si", 0.6667, 0.8333, 0.2305], ["Si", 0.5, 1.0, 0.2305], ["Si", 0.6667, 0.3333, 0.2305], ["Si", 0.8333, 0.6667, 0.2305], ["Si", 0.8333, 0.1667, 0.2305], ["C", 0.1667, 0.6667, 0.245], ["C", 0.3333, 0.0, 0.245], ["C", 0.1667, 0.1667, 0.245], ["C", 0.3333, 0.5, 0.245], ["C", 0.5, 0.8333, 0.245], ["C", 0.5, 0.3333, 0.245], ["C", 0.6667, 0.6667, 0.245], ["C", 0.8333, 0.0, 0.245], ["C", 0.6667, 0.1667, 0.245], ["C", 0.8333, 0.5, 0.245], ["C", 0.0, 0.8333, 0.245], ["C", 0.0, 0.3333, 0.245], ["H", 0.1667, 0.6667, 0.2695], ["H", 0.3333, 0.0, 0.2695], ["H", 0.1667, 0.1667, 0.2695], ["H", 0.3333, 0.5, 0.2695], ["H", 0.5, 0.8333, 0.2695], ["H", 0.5, 0.3333, 0.2695], ["H", 0.6667, 0.6667, 0.2695], ["H", 0.8333, 0.0, 0.2695], ["H", 0.6667, 0.1667, 0.2695], ["H", 0.8333, 0.5, 0.2695], ["H", 0.0, 0.8333, 0.2695], ["H", 0.0, 0.3333, 0.2695], ["O", 0.3265, 0.7981, 0.8981], ["O", 0.6332, 0.0456, 0.9016], ["O", 0.9791, 0.222, 0.8124], ["Sc", 0.3233, 0.477, 0.6942], ["Ti", 0.6007, 0.1507, 0.7497], ["Ti", 0.6804, 0.7056, 0.6983], ["O", 0.1528, 0.4185, 0.7239], ["O", 0.3652, 0.8768, 0.7985], ["Sc", 0.1061, 0.1148, 0.8066], ["Sc", 0.2872, 0.8977, 0.7565], ["Ti", 0.5733, 0.3786, 0.6968], ["O", 0.6991, 0.9646, 0.8237], ["O", 0.489, 0.9895, 0.9619], ["O", 0.8283, 0.3797, 0.9074], ["O", 0.5047, 0.4992, 0.6657], ["O", 0.6731, 0.3599, 0.9623], ["O", 0.8495, 0.6635, 0.9627], ["O", 0.3385, 0.6518, 0.6657], ["O", 0.3519, 0.1869, 0.8237], ["Ti", 0.9997, 0.1662, 0.6903], ["Ti", 0.6234, 0.5621, 0.8752], ["O", 0.301, 0.5728, 0.7774], ["O", 0.9914, 0.4359, 0.7702], ["Sc", 0.5501, 0.3958, 0.8131], ["Sc", 0.7611, 0.1677, 0.8165], ["Sc", 0.4592, 0.8308, 0.6954], ["O", 0.8625, 0.1673, 0.6643], ["O", 0.6589, 0.8446, 0.9607], ["O", 0.1562, 0.9829, 0.7737], ["O", 0.6795, 0.7378, 0.8582], ["O", 0.6738, 0.5175, 0.9143], ["O", 0.4646, 0.3924, 0.7689], ["Ti", 0.1897, 0.849, 0.8868], ["Ti", 0.1692, 0.0125, 0.9449], ["Sc", 0.4968, 0.3292, 0.9339], ["O", 0.5015, 0.6548, 0.7187], ["O", 0.278, 0.7472, 0.7219], ["O", 0.725, 0.4994, 0.8525], ["Ti", 0.1948, 0.0208, 0.6942], ["Sc", 0.9821, 0.3246, 0.9321], ["O", 0.1673, 0.8579, 0.9617], ["O", 0.3565, 0.6652, 0.9609], ["O", 0.1476, 0.4986, 0.8537], ["O", 0.1543, 0.8392, 0.6652], ["O", 0.5897, 0.7847, 0.7768], ["Ti", 0.3221, 0.2224, 0.7494], ["O", 0.4571, 0.4287, 0.8573], ["O", 0.3341, 0.3396, 0.9133], ["O", 0.755, 0.1544, 0.7703], ["Ti", 0.1333, 0.5736, 0.7396], ["O", 0.9751, 0.4929, 0.9607], ["O", 0.0185, 0.688, 0.8907], ["O", 0.9751, 0.5625, 0.7206], ["O", 0.2444, 0.9163, 0.8484], ["Ti", 0.6625, 0.2006, 0.8841], ["O", 0.3216, 0.1512, 0.664], ["Ti", 0.4725, 0.5875, 0.7694], ["O", 0.1893, 0.2496, 0.7718], ["O", 0.1885, 0.4996, 0.9121], ["O", 0.8396, 0.6854, 0.6652], ["O", 0.0169, 0.0113, 0.9624], ["Ti", 0.8204, 0.5109, 0.9381], ["O", 0.4766, 0.4806, 0.9626], ["O", 0.4527, 0.1252, 0.7756], ["Sc", 0.7322, 0.9573, 0.7529], ["O", 0.7995, 0.8428, 0.7248], ["O", 0.1323, 0.6998, 0.7715], ["O", 0.6521, 0.819, 0.6667], ["Ti", 0.5923, 0.7739, 0.8257], ["Ti", 0.9704, 0.8725, 0.7543], ["O", 0.4059, 0.7129, 0.8419], ["O", 0.697, 0.5536, 0.7123], ["O", 0.0021, 0.5417, 0.6631], ["O", 0.5551, 0.9752, 0.7326], ["Sc", 0.3202, 0.2277, 0.8727], ["O", 0.3341, 0.064, 0.7233], ["O", 0.0058, 0.6017, 0.8224], ["O", 0.8945, 0.1409, 0.7239], ["O", 0.7323, 0.3981, 0.7946], ["O", 0.4601, 0.6375, 0.9042], ["O", 0.3922, 0.3435, 0.7144], ["O", 0.9875, 0.2293, 0.8937], ["O", 0.5524, 0.5848, 0.8072], ["Ti", 0.3278, 0.4921, 0.9356], ["O", 0.6327, 0.2849, 0.7226], ["O", 0.1659, 0.3545, 0.9621], ["O", 0.1935, 0.0143, 0.9034], ["O", 0.0531, 0.8425, 0.7167], ["Sc", 0.9142, 0.5119, 0.8629], ["O", 0.0091, 0.0159, 0.6655], ["Ti", 0.3138, 0.6321, 0.8813], ["Ti", 0.3959, 0.0377, 0.8212], ["Sc", 0.2265, 0.6608, 0.8105], ["O", 0.5048, 0.223, 0.895], ["O", 0.334, 0.165, 0.9634], ["Sc", 0.0055, 0.2609, 0.7616], ["O", 0.9224, 0.9993, 0.7749], ["O", 0.486, 0.9767, 0.6651], ["O", 0.8429, 0.2932, 0.854], ["O", 0.8794, 0.7014, 0.7726], ["O", 0.8472, 0.1815, 0.9615], ["O", 0.1352, 0.1282, 0.7159], ["O", 0.6585, 0.347, 0.6634], ["Sc", 0.526, 0.8698, 0.9335], ["Ti", 0.991, 0.6754, 0.6886], ["O", 0.1615, 0.3271, 0.6651], ["Ti", 0.0366, 0.2927, 0.8561], ["Ti", 0.9107, 0.5494, 0.7858], ["O", 0.1398, 0.193, 0.8508], ["O", 0.5689, 0.1289, 0.841]]}, "structure_after_r2scan": {"lattice_angstrom": [[9.228, 5.328, 0.0], [-9.228, 5.328, 0.0], [0.0, 0.0, 43.686]], "sites_fractional": [["Si", 0.0002, 0.5049, 0.6265], ["Si", 0.1668, 0.8342, 0.6271], ["Si", 0.9998, 0.0008, 0.6277], ["Si", 0.1651, 0.3312, 0.6266], ["Si", 0.3335, 0.6634, 0.6278], ["Si", 0.3314, 0.163, 0.6273], ["Si", 0.501, 0.4981, 0.6277], ["Si", 0.6633, 0.8305, 0.6286], ["Si", 0.4974, 0.9954, 0.6287], ["Si", 0.6653, 0.333, 0.6268], ["Si", 0.833, 0.668, 0.627], ["Si", 0.8355, 0.1669, 0.6276], ["C", 0.1695, 0.6687, 0.6131], ["C", 0.3333, 0.9987, 0.613], ["C", 0.1656, 0.1654, 0.6128], ["C", 0.3335, 0.4975, 0.6134], ["C", 0.4992, 0.8308, 0.6133], ["C", 0.4976, 0.331, 0.613], ["C", 0.6661, 0.6662, 0.6135], ["C", 0.8314, 0.9975, 0.6138], ["C", 0.6663, 0.1648, 0.6144], ["C", 0.8318, 0.5008, 0.6126], ["C", 0.9999, 0.8342, 0.6131], ["C", 0.0001, 0.3359, 0.6133], ["Si", 0.1678, 0.6675, 0.5698], ["Si", 0.3333, 0.9995, 0.5699], ["Si", 0.1665, 0.1662, 0.5697], ["Si", 0.3334, 0.4994, 0.5699], ["Si", 0.4999, 0.8328, 0.5701], ["Si", 0.4991, 0.3328, 0.5698], ["Si", 0.6665, 0.6666, 0.5699], ["Si", 0.8326, 0.999, 0.5702], ["Si", 0.6664, 0.1659, 0.5704], ["Si", 0.8329, 0.5002, 0.5696], ["Si", 1.0, 0.8337, 0.5698], ["Si", 0.9999, 0.3339, 0.5698], ["C", 0.1667, 0.5, 0.5554], ["C", 0.3333, 0.8333, 0.5554], ["C", 0.1667, 1.0, 0.5554], ["C", 0.3333, 0.3333, 0.5554], ["C", 0.5, 0.6667, 0.5554], ["C", 0.5, 0.1667, 0.5554], ["C", 0.6667, 0.5, 0.5554], ["C", 0.8333, 0.8333, 0.5554], ["C", 0.6667, 1.0, 0.5554], ["C", 0.8333, 0.3333, 0.5554], ["C", 0.0, 0.6667, 0.5554], ["C", 0.0, 0.1667, 0.5554], ["Si", 0.1667, 0.5, 0.512], ["Si", 0.3333, 0.8333, 0.512], ["Si", 0.1667, 1.0, 0.512], ["Si", 0.3333, 0.3333, 0.512], ["Si", 0.5, 0.6667, 0.512], ["Si", 0.5, 0.1667, 0.512], ["Si", 0.6667, 0.5, 0.512], ["Si", 0.8333, 0.8333, 0.512], ["Si", 0.6667, 1.0, 0.512], ["Si", 0.8333, 0.3333, 0.512], ["Si", 0.0, 0.6667, 0.512], ["Si", 0.0, 0.1667, 0.512], ["C", 0.1667, 0.6667, 0.4976], ["C", 0.3333, 0.0, 0.4976], ["C", 0.1667, 0.1667, 0.4976], ["C", 0.3333, 0.5, 0.4976], ["C", 0.5, 0.8333, 0.4976], ["C", 0.5, 0.3333, 0.4976], ["C", 0.6667, 0.6667, 0.4976], ["C", 0.8333, 0.0, 0.4976], ["C", 0.6667, 0.1667, 0.4976], ["C", 0.8333, 0.5, 0.4976], ["C", 0.0, 0.8333, 0.4976], ["C", 0.0, 0.3333, 0.4976], ["Si", 0.1667, 0.6667, 0.4544], ["Si", 0.3333, 0.0, 0.4544], ["Si", 0.1667, 0.1667, 0.4544], ["Si", 0.3333, 0.5, 0.4544], ["Si", 0.5, 0.8333, 0.4544], ["Si", 0.5, 0.3333, 0.4544], ["Si", 0.6667, 0.6667, 0.4544], ["Si", 0.8333, 0.0, 0.4544], ["Si", 0.6667, 0.1667, 0.4544], ["Si", 0.8333, 0.5, 0.4544], ["Si", 0.0, 0.8333, 0.4544], ["Si", 0.0, 0.3333, 0.4544], ["C", 1.0, 0.5, 0.4401], ["C", 0.1667, 0.8333, 0.4401], ["C", 0.0, 0.0, 0.4401], ["C", 0.1667, 0.3333, 0.4401], ["C", 0.3333, 0.6667, 0.4401], ["C", 0.3333, 0.1667, 0.4401], ["C", 0.5, 0.5, 0.4401], ["C", 0.6667, 0.8333, 0.4401], ["C", 0.5, 1.0, 0.4401], ["C", 0.6667, 0.3333, 0.4401], ["C", 0.8333, 0.6667, 0.4401], ["C", 0.8333, 0.1667, 0.4401], ["Si", 1.0, 0.5, 0.3968], ["Si", 0.1667, 0.8333, 0.3968], ["Si", 0.0, 0.0, 0.3968], ["Si", 0.1667, 0.3333, 0.3968], ["Si", 0.3333, 0.6667, 0.3968], ["Si", 0.3333, 0.1667, 0.3968], ["Si", 0.5, 0.5, 0.3968], ["Si", 0.6667, 0.8333, 0.3968], ["Si", 0.5, 1.0, 0.3968], ["Si", 0.6667, 0.3333, 0.3968], ["Si", 0.8333, 0.6667, 0.3968], ["Si", 0.8333, 0.1667, 0.3968], ["C", 0.1667, 0.6667, 0.3823], ["C", 0.3333, 0.0, 0.3823], ["C", 0.1667, 0.1667, 0.3823], ["C", 0.3333, 0.5, 0.3823], ["C", 0.5, 0.8333, 0.3823], ["C", 0.5, 0.3333, 0.3823], ["C", 0.6667, 0.6667, 0.3823], ["C", 0.8333, 0.0, 0.3823], ["C", 0.6667, 0.1667, 0.3823], ["C", 0.8333, 0.5, 0.3823], ["C", 0.0, 0.8333, 0.3823], ["C", 0.0, 0.3333, 0.3823], ["H", 0.1667, 0.6667, 0.3578], ["H", 0.3333, 0.0, 0.3578], ["H", 0.1667, 0.1667, 0.3578], ["H", 0.3333, 0.5, 0.3578], ["H", 0.5, 0.8333, 0.3578], ["H", 0.5, 0.3333, 0.3578], ["H", 0.6667, 0.6667, 0.3578], ["H", 0.8333, 0.0, 0.3578], ["H", 0.6667, 0.1667, 0.3578], ["H", 0.8333, 0.5, 0.3578], ["H", 0.0, 0.8333, 0.3578], ["H", 0.0, 0.3333, 0.3578], ["Si", 0.9968, 0.498, 0.999], ["Si", 0.1666, 0.8347, 0.0003], ["Si", 0.999, 0.0009, 0.0007], ["Si", 0.1656, 0.3359, 0.0003], ["Si", 0.3382, 0.6667, 0.9988], ["Si", 0.3341, 0.1662, 0.0022], ["Si", 0.4974, 0.4982, 0.0001], ["Si", 0.6658, 0.8345, 0.9981], ["Si", 0.4983, 0.9967, 0.999], ["Si", 0.6688, 0.335, 0.001], ["Si", 0.835, 0.6664, 0.9999], ["Si", 0.8341, 0.1669, 0.9986], ["C", 0.1673, 0.6662, 0.012], ["C", 0.3332, 0.9992, 0.0148], ["C", 0.167, 0.1685, 0.0143], ["C", 0.3332, 0.4998, 0.0147], ["C", 0.5002, 0.8328, 0.0145], ["C", 0.5009, 0.3333, 0.0145], ["C", 0.6666, 0.6664, 0.0127], ["C", 0.8328, 0.9999, 0.0137], ["C", 0.666, 0.166, 0.0132], ["C", 0.8341, 0.5004, 0.015], ["C", 0.9997, 0.8337, 0.0144], ["C", 0.9993, 0.3342, 0.0143], ["Si", 0.1669, 0.6664, 0.0568], ["Si", 0.3334, 0.9994, 0.0578], ["Si", 0.1664, 0.1671, 0.0577], ["Si", 0.3333, 0.5003, 0.0576], ["Si", 0.5001, 0.8331, 0.0573], ["Si", 0.5002, 0.3333, 0.0579], ["Si", 0.6665, 0.6668, 0.0569], ["Si", 0.8329, 0.9998, 0.0571], ["Si", 0.6666, 0.1662, 0.057], ["Si", 0.8336, 0.4998, 0.0578], ["Si", 0.9996, 0.8332, 0.0576], ["Si", 0.9997, 0.3336, 0.0574], ["C", 0.1667, 0.5, 0.0719], ["C", 0.3333, 0.8333, 0.0719], ["C", 0.1667, 1.0, 0.0719], ["C", 0.3333, 0.3333, 0.0719], ["C", 0.5, 0.6667, 0.0719], ["C", 0.5, 0.1667, 0.0719], ["C", 0.6667, 0.5, 0.0719], ["C", 0.8333, 0.8333, 0.0719], ["C", 0.6667, 1.0, 0.0719], ["C", 0.8333, 0.3333, 0.0719], ["C", 0.0, 0.6667, 0.0719], ["C", 0.0, 0.1667, 0.0719], ["Si", 0.1667, 0.5, 0.1153], ["Si", 0.3333, 0.8333, 0.1153], ["Si", 0.1667, 1.0, 0.1153], ["Si", 0.3333, 0.3333, 0.1153], ["Si", 0.5, 0.6667, 0.1153], ["Si", 0.5, 0.1667, 0.1153], ["Si", 0.6667, 0.5, 0.1153], ["Si", 0.8333, 0.8333, 0.1153], ["Si", 0.6667, 1.0, 0.1153], ["Si", 0.8333, 0.3333, 0.1153], ["Si", 0.0, 0.6667, 0.1153], ["Si", 0.0, 0.1667, 0.1153], ["C", 0.1667, 0.6667, 0.1297], ["C", 0.3333, 0.0, 0.1297], ["C", 0.1667, 0.1667, 0.1297], ["C", 0.3333, 0.5, 0.1297], ["C", 0.5, 0.8333, 0.1297], ["C", 0.5, 0.3333, 0.1297], ["C", 0.6667, 0.6667, 0.1297], ["C", 0.8333, 0.0, 0.1297], ["C", 0.6667, 0.1667, 0.1297], ["C", 0.8333, 0.5, 0.1297], ["C", 0.0, 0.8333, 0.1297], ["C", 0.0, 0.3333, 0.1297], ["Si", 0.1667, 0.6667, 0.1729], ["Si", 0.3333, 0.0, 0.1729], ["Si", 0.1667, 0.1667, 0.1729], ["Si", 0.3333, 0.5, 0.1729], ["Si", 0.5, 0.8333, 0.1729], ["Si", 0.5, 0.3333, 0.1729], ["Si", 0.6667, 0.6667, 0.1729], ["Si", 0.8333, 0.0, 0.1729], ["Si", 0.6667, 0.1667, 0.1729], ["Si", 0.8333, 0.5, 0.1729], ["Si", 0.0, 0.8333, 0.1729], ["Si", 0.0, 0.3333, 0.1729], ["C", 1.0, 0.5, 0.1872], ["C", 0.1667, 0.8333, 0.1872], ["C", 0.0, 0.0, 0.1872], ["C", 0.1667, 0.3333, 0.1872], ["C", 0.3333, 0.6667, 0.1872], ["C", 0.3333, 0.1667, 0.1872], ["C", 0.5, 0.5, 0.1872], ["C", 0.6667, 0.8333, 0.1872], ["C", 0.5, 1.0, 0.1872], ["C", 0.6667, 0.3333, 0.1872], ["C", 0.8333, 0.6667, 0.1872], ["C", 0.8333, 0.1667, 0.1872], ["Si", 1.0, 0.5, 0.2305], ["Si", 0.1667, 0.8333, 0.2305], ["Si", 0.0, 0.0, 0.2305], ["Si", 0.1667, 0.3333, 0.2305], ["Si", 0.3333, 0.6667, 0.2305], ["Si", 0.3333, 0.1667, 0.2305], ["Si", 0.5, 0.5, 0.2305], ["Si", 0.6667, 0.8333, 0.2305], ["Si", 0.5, 1.0, 0.2305], ["Si", 0.6667, 0.3333, 0.2305], ["Si", 0.8333, 0.6667, 0.2305], ["Si", 0.8333, 0.1667, 0.2305], ["C", 0.1667, 0.6667, 0.245], ["C", 0.3333, 0.0, 0.245], ["C", 0.1667, 0.1667, 0.245], ["C", 0.3333, 0.5, 0.245], ["C", 0.5, 0.8333, 0.245], ["C", 0.5, 0.3333, 0.245], ["C", 0.6667, 0.6667, 0.245], ["C", 0.8333, 0.0, 0.245], ["C", 0.6667, 0.1667, 0.245], ["C", 0.8333, 0.5, 0.245], ["C", 0.0, 0.8333, 0.245], ["C", 0.0, 0.3333, 0.245], ["H", 0.1667, 0.6667, 0.2695], ["H", 0.3333, 0.0, 0.2695], ["H", 0.1667, 0.1667, 0.2695], ["H", 0.3333, 0.5, 0.2695], ["H", 0.5, 0.8333, 0.2695], ["H", 0.5, 0.3333, 0.2695], ["H", 0.6667, 0.6667, 0.2695], ["H", 0.8333, 0.0, 0.2695], ["H", 0.6667, 0.1667, 0.2695], ["H", 0.8333, 0.5, 0.2695], ["H", 0.0, 0.8333, 0.2695], ["H", 0.0, 0.3333, 0.2695], ["O", 0.3209, 0.7878, 0.8982], ["O", 0.6322, 0.0352, 0.9027], ["O", 0.976, 0.2024, 0.8129], ["Sc", 0.3215, 0.4765, 0.6929], ["Ti", 0.6041, 0.1421, 0.7515], ["Ti", 0.675, 0.6948, 0.6973], ["O", 0.1489, 0.4075, 0.7228], ["O", 0.3584, 0.8535, 0.7995], ["Sc", 0.1022, 0.0925, 0.8066], ["Sc", 0.2843, 0.8828, 0.7574], ["Ti", 0.5702, 0.3689, 0.6963], ["O", 0.6957, 0.9435, 0.8269], ["O", 0.4864, 0.9821, 0.9622], ["O", 0.8281, 0.3674, 0.908], ["O", 0.5064, 0.4997, 0.6657], ["O", 0.6728, 0.3551, 0.9626], ["O", 0.8481, 0.656, 0.9626], ["O", 0.337, 0.6505, 0.6655], ["O", 0.3497, 0.1667, 0.8242], ["Ti", 0.9984, 0.1666, 0.6897], ["Ti", 0.6298, 0.5397, 0.8735], ["O", 0.3028, 0.5533, 0.7786], ["O", 0.9873, 0.4185, 0.7691], ["Sc", 0.5432, 0.3721, 0.8118], ["Sc", 0.7578, 0.1435, 0.8179], ["Sc", 0.4578, 0.827, 0.695], ["O", 0.8614, 0.1681, 0.6646], ["O", 0.6588, 0.8395, 0.9612], ["O", 0.1435, 0.9523, 0.7765], ["O", 0.6804, 0.7157, 0.8582], ["O", 0.6748, 0.5075, 0.914], ["O", 0.4584, 0.3763, 0.7685], ["Ti", 0.1823, 0.8345, 0.8867], ["Ti", 0.1685, 0.0084, 0.9448], ["Sc", 0.4968, 0.3234, 0.9344], ["O", 0.5, 0.6514, 0.7182], ["O", 0.2733, 0.7366, 0.7219], ["O", 0.728, 0.4726, 0.852], ["Ti", 0.1884, 0.0136, 0.6937], ["Sc", 0.9806, 0.316, 0.9327], ["O", 0.1667, 0.8559, 0.9622], ["O", 0.3555, 0.6596, 0.9614], ["O", 0.1405, 0.4808, 0.8548], ["O", 0.153, 0.8357, 0.6653], ["O", 0.5907, 0.7707, 0.7784], ["Ti", 0.313, 0.2174, 0.7456], ["O", 0.4594, 0.4089, 0.8565], ["O", 0.3339, 0.3322, 0.9133], ["O", 0.7559, 0.1347, 0.7715], ["Ti", 0.1245, 0.5598, 0.7383], ["O", 0.9743, 0.4866, 0.961], ["O", 0.0128, 0.6713, 0.8909], ["O", 0.9686, 0.5557, 0.7205], ["O", 0.2352, 0.8952, 0.8484], ["Ti", 0.6599, 0.1876, 0.8846], ["O", 0.3222, 0.148, 0.6648], ["Ti", 0.474, 0.573, 0.7695], ["O", 0.1829, 0.2303, 0.7722], ["O", 0.1844, 0.4923, 0.9129], ["O", 0.8388, 0.6794, 0.6654], ["O", 0.0176, 0.0079, 0.9627], ["Ti", 0.8223, 0.5045, 0.9382], ["O", 0.4755, 0.4753, 0.9627], ["O", 0.4567, 0.1005, 0.7779], ["Sc", 0.7269, 0.9385, 0.7523], ["O", 0.7947, 0.8262, 0.7249], ["O", 0.1302, 0.6809, 0.7715], ["O", 0.6515, 0.8161, 0.6667], ["Ti", 0.5895, 0.7527, 0.8264], ["Ti", 0.964, 0.8514, 0.7552], ["O", 0.4021, 0.6907, 0.8424], ["O", 0.6904, 0.5426, 0.7124], ["O", 0.0024, 0.5362, 0.6632], ["O", 0.5514, 0.9656, 0.7337], ["Sc", 0.3196, 0.2135, 0.8734], ["O", 0.3215, 0.0557, 0.7251], ["O", 1.0, 0.5763, 0.8218], ["O", 0.8922, 0.1273, 0.7238], ["O", 0.7247, 0.373, 0.7929], ["O", 0.4551, 0.632, 0.9057], ["O", 0.39, 0.3447, 0.7131], ["O", 0.9931, 0.2185, 0.8949], ["O", 0.5545, 0.5663, 0.8071], ["Ti", 0.3269, 0.486, 0.9361], ["O", 0.6134, 0.2687, 0.7239], ["O", 0.1648, 0.3492, 0.9625], ["O", 0.1904, 0.0018, 0.9033], ["O", 0.0507, 0.8363, 0.717], ["Sc", 0.9206, 0.4916, 0.8633], ["O", 0.0098, 0.0144, 0.6659], ["Ti", 0.3099, 0.6218, 0.8821], ["Ti", 0.3932, 0.0173, 0.8218], ["Sc", 0.2223, 0.6396, 0.8104], ["O", 0.5039, 0.2122, 0.8963], ["O", 0.3327, 0.1598, 0.9636], ["Sc", 0.999, 0.2406, 0.7622], ["O", 0.9171, 0.9812, 0.7749], ["O", 0.4848, 0.9748, 0.6654], ["O", 0.8408, 0.271, 0.8552], ["O", 0.8715, 0.6792, 0.7731], ["O", 0.8453, 0.1758, 0.962], ["O", 0.1379, 0.1293, 0.7156], ["O", 0.6606, 0.3426, 0.6637], ["Sc", 0.5231, 0.8594, 0.9345], ["Ti", 0.9899, 0.6693, 0.6879], ["O", 0.1616, 0.3248, 0.6647], ["Ti", 0.0353, 0.2734, 0.8567], ["Ti", 0.9043, 0.5274, 0.7853], ["O", 0.1394, 0.1754, 0.8509], ["O", 0.565, 0.109, 0.8423]]}, "definitions": "The barrier for holes is the channel's valence edge less the insulator's, and that for electrons is the insulator's conduction edge less the channel's. By our own rule, the glass's valence edge passes over one filled level for every 20 anions, which in oxides usually puts it 0.2 to 0.7 eV under the highest, and with nitrogen can put it further. Its conduction edge passes over up to as many empty levels that are spread over fewer than ten atoms.", "run_times": ["r²SCAN and HSE06 on the channel's crystal (8 atoms): 8 s on 16 vCPUs (Intel Xeon).", "melt, quench and vibrations of the glass with PET-MAD, 6 runs (112 atoms): 1,436 to 2,249 s each on 4 vCPUs (AMD EPYC, Intel Xeon).", "r²SCAN relaxation of the glass in the DFT code, 6 runs (112 atoms): 162 to 376 s each on 16 vCPUs (AMD EPYC, Intel Xeon).", "levels of the glass in the DFT code, once with HSE06 and twice with dielectric-dependent PBE0, 6 runs (112 atoms): 349 to 673 s each on 16 vCPUs (AMD EPYC, Intel Xeon).", "melt and quench of the insulator on the channel with PET-MAD, 10 runs (278 atoms): 983 to 1,704 s each on 16 vCPUs (AMD EPYC, Intel Xeon).", "r²SCAN relaxation of the stack in the DFT code, 10 runs (374 atoms): 190 to 573 s each on 16 vCPUs (AMD EPYC, Intel Xeon)."]}